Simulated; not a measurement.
{"formula": "Gd(HF)(BF4)2F", "space_group": "P2_1/m", "property": "Mössbauer parameters", "of": {"nucleus": "155Gd"}, "method": {"name": "r²SCAN", "program": "dft", "known_error": "In our tests its isomer shifts missed 17 measured ones by 0.02 mm/s on average, of a range of 0.7."}, "notes": ["The parameters are for atoms at rest. Velocities are for the γ ray of 86.5 keV. The coupling is eQVzz, for the ground level's tabulated quadrupole moment Q of +1270 mb (Stone, IAEA, INDC(NDS)-0833, 2021).", "The isomer shift is against a source in SmPd₃, from the density at the nucleus by a straight line that is fitted to the measured shifts of 17 sites. Thirteen of those sites are in closely related silicides, and none is in an oxide. In our tests on three metals, Vzz was 0.4 to 1.6 times the measured one.", "Spin–orbit coupling is left out, which can move the gradients at and beside Gd. In our tests it moved some heavy elements' by next to nothing, and Bi's in Bi₂Se₃ by over half.", "The gradients are those of the magnetic state, whose order, uneven filling of the orbitals or slight distortion can give a site a gradient or an asymmetry that the structure's symmetry forbids.", "The remaining notes are on the crystal's structure and ground state.", "The gap of a halide in r²SCAN is typically 25 to 35% too narrow, by our tests.", "r²SCAN can choose the wrong magnetic order, or give one to a crystal that really has none."], "caution": "The crystal's structure or ground state is in some doubt; see the notes after the results.", "structure": {"cell": {"a": 7.03, "b": 5.759, "c": 8.648, "beta": 113.12}, "sites": [["Gd", "2e", 0.2307, 0.25, 0.1553], ["B", "2e", 0.4223, 0.25, 0.8107], ["B", "2e", 0.7399, 0.25, 0.5499], ["H", "2e", 0.9417, 0.25, 0.3559], ["F", "2a", 0, 0, 0], ["F", "2e", 0.2761, 0.25, 0.8852], ["F", "2e", 0.3311, 0.25, 0.6405], ["F", "2e", 0.5692, 0.25, 0.3966], ["F", "2e", 0.9212, 0.25, 0.5211], ["F", "2e", 0.9437, 0.25, 0.2453], ["F", "4f", 0.2642, 0.5521, 0.3566], ["F", "4f", 0.4488, 0.5516, 0.1304]], "relaxed_in": "r²SCAN", "starting_structure": "a guess, made by putting other elements into another crystal's structure, and relaxing or resizing it with learned potentials"}, "values": {"sites": {"Gd": {"isomer_shift_mm_per_s": 0.67, "quadrupole_coupling_mm_per_s": 6.43, "Vzz_1e21_V_per_m2": 14.6, "asymmetry": 0.06, "Vzz_axis": "at 85° to its shortest bond (to F)"}}}, "ground_state": {"method": "r²SCAN", "program": "dft", "energy_above_hull_meV_per_atom": 0, "magnetic_order": "antiferromagnetic", "kind_of_order_is_decided_in_this_method": false}, "notes_on_the_results": {"notes": ["No hyperfine field is given, since in our tests at Eu and Gd its contact part was 3 to 8 times the whole measured field.", "The remaining notes are on the crystal's structure and ground state.", "The magnetic order is undecided, since the lowest states are too close to rank with confidence.", "The gap depends on the order: in r²SCAN and on the same k-points, another state, with a net moment of 7.0 μB per formula unit, has a gap that is 0.08 eV narrower."]}, "run_times": {"this_property": ["r²SCAN single point with electric field gradients (28 atoms, 144 k-points, spin-polarised): 2.0 min on 16 vCPUs (Intel Xeon)."]}}